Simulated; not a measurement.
{"formula": "AgGaAl14", "space_group": "Amm2", "property": "electric field gradients and quadrupole couplings", "method": {"name": "r²SCAN", "program": "dft", "known_error": "In our tests on 74 crystals, 83 quadrupole couplings of various elements lay typically 10% from the measured ones, and within 25% four times in five, though small ones can be far off."}, "notes": ["The gradients are for atoms at rest. Vzz is the tensor's principal value of largest size. A coupling is the size of eQVzz/h, for the isotope's tabulated quadrupole moment Q (Stone, IAEA, INDC(NDS)-0833, 2021). A site's number counts its element's sites in the structure's order."], "caution": "Some of these results are doubtful; see the notes after them.", "structure": {"cell": {"a": 9.282, "b": 5.678, "c": 9.787}, "sites": [["Ag", "2a", 0, 0, 0], ["Ga", "2a", 0, 0, 0.5013], ["Al", "2b", 0.5, 0, 0.1665], ["Al", "2b", 0.5, 0, 0.6668], ["Al", "4c", 0.25, 0, 0.832], ["Al", "4c", 0.2508, 0, 0.3331], ["Al", "4d", 0, 0.2492, 0.2508], ["Al", "4e", 0.5, 0.2508, 0.4168], ["Al", "8f", 0.2508, 0.2488, 0.5842]], "relaxed_in": "r²SCAN", "starting_structure": "a calculated one from the Alexandria database"}, "values": {"sites": {"Ag": {"Vzz_1e21_V_per_m2": null}, "Ga": {"Vzz_1e21_V_per_m2": 2.07, "asymmetry": 0.31, "isotope": "69Ga", "quadrupole_coupling_size_MHz": 8.57, "highest_NQR_line_MHz": 4.35}, "Al1": {"Vzz_1e21_V_per_m2": 0.09, "asymmetry": 0.34, "Vzz_axis": "along b (towards a neighbouring Al)", "isotope": "27Al", "quadrupole_coupling_size_MHz": 0.322, "highest_NQR_line_MHz": 0.095}, "Al2": {"Vzz_1e21_V_per_m2": 0.09, "asymmetry": 0.66, "Vzz_axis": "along a", "isotope": "27Al", "quadrupole_coupling_size_MHz": 0.325, "highest_NQR_line_MHz": 0.091}, "Al3": {"Vzz_1e21_V_per_m2": 0.29, "asymmetry": 0.1, "Vzz_axis": "at 76° to its shortest bond (to Al)", "isotope": "27Al", "quadrupole_coupling_size_MHz": 1.04, "highest_NQR_line_MHz": 0.31}, "Al4": {"Vzz_1e21_V_per_m2": 0.37, "asymmetry": 0.0, "Vzz_axis": "along its bonds to Al and Ga", "isotope": "27Al", "quadrupole_coupling_size_MHz": 1.31, "highest_NQR_line_MHz": 0.393}, "Al5": {"Vzz_1e21_V_per_m2": -0.9, "asymmetry": 0.91, "Vzz_axis": "along a", "isotope": "27Al", "quadrupole_coupling_size_MHz": 3.18, "highest_NQR_line_MHz": 0.852}, "Al6": {"Vzz_1e21_V_per_m2": 0.08, "asymmetry": 0.88, "Vzz_axis": "along a", "isotope": "27Al", "quadrupole_coupling_size_MHz": 0.27, "highest_NQR_line_MHz": 0.073}, "Al7": {"Vzz_1e21_V_per_m2": 0.63, "asymmetry": 0.34, "Vzz_axis": "at 85° to its shortest bond (to Al)", "isotope": "27Al", "quadrupole_coupling_size_MHz": 2.24, "highest_NQR_line_MHz": 0.657}}}, "ground_state": {"method": "r²SCAN", "program": "dft", "energy_above_hull_meV_per_atom": 43, "magnetic_order": "none"}, "notes_on_the_results": {"notes": ["In 10²¹ V/m², Vzz comes out as +1.53 (asymmetry 0.51) at Ag. That isn't given as a value, since it changes much with the k-points.", "At Al1, a coarser mesh of k-points changes the gradient by 41%.", "At Al2, a coarser mesh of k-points changes the gradient by 42%.", "At Al3, a coarser mesh of k-points changes the gradient by 15%.", "At Al4, a coarser mesh of k-points changes the gradient by 14%.", "At Al5, a coarser mesh of k-points changes the gradient by 6%.", "At Al6, a coarser mesh of k-points changes the gradient by 47%.", "At Al7, a coarser mesh of k-points changes the gradient by 7%.", "By Löwdin's projections, Al4's p orbital along the axis of Vzz holds 0.65 electrons, and the two across it 0.68 each on average; Al5's p orbital along the axis of Vzz holds 0.71 electrons, and the two across it 0.70 each on average; Al7's p orbital along the axis of Vzz holds 0.67 electrons, and the two across it 0.69 each on average. These counts move charge from anions to cations, so they compare only between sites with like neighbours, and to about 0.03 electron. In our tests an imbalance of under 0.2 electron followed the gradient poorly.", "At Ga, a coarser mesh of k-points may change the gradient by up to a quarter, or by 0.04 × 10²¹ V/m² where it is small.", "Where the asymmetry is near 1, Vzz's sign and axis say little."]}, "run_times": {"this_property": ["r²SCAN single point with electric field gradients, 2 runs (16 atoms): 10 s (384 k-points) and 14 s (847 k-points) on 16 vCPUs (AMD EPYC).", "r²SCAN single point (16 atoms, 864 k-points): 35 s on 16 vCPUs (Intel Xeon).", "Together these used 16 vCPU-minutes."]}}